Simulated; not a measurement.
{"material": "amorphous Sn₆₉Ga₃₁ oxide", "family": "amorphous oxide semiconductors", "design": {"base": "Sn", "second": "Ga", "second_percent": 31, "third": null, "third_percent": 0, "fourth": null, "fourth_percent": 0}, "nominal_atomic_percent": {"Ga": 10.9, "O": 64.85, "Sn": 24.25}, "method": "One cell of this glass, which learned potentials quenched from the melt and DFT then relaxed. One cell's values scatter about the glass's. Springs kept the hot anions from pairing. So fast a quench leaves more disorder than a real glass has, and the composition may really crystallise or unmix. VASP then calculated the cells in r²SCAN+rVV10 at one k-point, without spin. A cell counts as relaxed if no force is over 0.15 eV/Å. A learned potential proposes how the ions follow a strain or a field, and directions in which it slides are pinned. That can leave one cell's modulus a fifth too high. The moduli are Voigt's averages, an upper bound. Neighbours are counted within 1.32 times the cation's usual distance to its three nearest anions, and their means are over the cations. The mean bond length averages each kind of bond's median. The formation energy is from the elements' crystals and molecules, whose runs had their own cutoff and k-meshes, with no correction. The electrons' responses are plain r²SCAN's. ε∞ is from our DFT code, by perturbation theory on a 3×3×3 mesh, with the cells as VASP had relaxed them. The ions' part of κ is VASP's, with Born charges from a finite field at one k-point. The spectrum is VASP's, of independent electrons on a 3×3×3 mesh, with the empty bands raised by HSE06's shift. Tauc's line is fitted where α is 30,000 to 200,000 per cm, and no gap is given where it ends well below the cells' lowest transitions. The index is at 633 nm, from our DFT code's ε∞, with that spectrum's dispersion.", "check_against_measurements": {"summary": "Against measurements on dense films and bulk glasses of oxides and oxynitrides, this method's mean error, and its root-mean-square error in a change, were: density 1% low and 5% (45 cases); Young's modulus 18% low and 21% (29 cases); index 1% high and 3% (34 cases); dielectric constant κ 3% low and 37% (76 cases); Tauc gap 13% low and 23% (31 cases, and 1 with no value). Over amorphous materials of all sorts, they were 1% high and 2% for 50 bond lengths, and 1% high and 13% for 53 coordination numbers. No formation energy or thermal conductivity was compared. Those cases had ε∞ from VASP's finite field at one k-point, so the index and κ with our DFT code's ε∞ haven't been compared with measurements.", "properties": {"density": {"bar": "met", "least_change_taken_as_resolved": "12%"}, "Young's modulus": {"bar": "missed, with an error in a change of 21% (23% among films), against a bar of 11% and 64% for predicting no change", "least_change_taken_as_resolved": "26%"}, "refractive index": {"bar": "missed, with an error in a change of 4.1% among films, against a bar of 3.5% and 19% for predicting no change", "least_change_taken_as_resolved": "7%"}, "dielectric constant κ": {"bar": "missed, with an error in a change of 37% (45% among films), against a bar of 15% and 90% for predicting no change", "least_change_taken_as_resolved": "57%"}, "mean bond length": {"bar": "missed, with an error in a change of 2.7% among films, against a bar of 2% and 22% for predicting no change", "least_change_taken_as_resolved": "4%"}, "mean coordination number": {"bar": "missed, with an error in a change of 13% (15% among films), against a bar of 10% and 69% for predicting no change", "least_change_taken_as_resolved": "17%"}}}, "atoms_in_the_cell": {"Ga": 10, "O": 63, "Sn": 24}, "density_g_per_cm3": 6.321, "youngs_modulus_gpa": 117.193, "mean_coordination": 5.471, "mean_bond_length_angstrom": 2.022, "formation_energy_ev_per_atom": -1.8, "static_dielectric_constant": 17.397, "refractive_index": 2.101, "bulk_modulus_gpa": 112.025, "shear_modulus_gpa": 44.202, "electronic_dielectric_constant": 4.213, "hse06_gap_between_levels_at_gamma_ev": 2.609, "failures": [], "structure_from_the_learned_potential": {"cubic_cell_side_angstrom": 10.634, "positions_angstrom": {"Ga": [[9.028, 3.174, 9.895], [0.789, 0.819, 10.407], [6.376, 1.073, 0.241], [9.285, 9.485, 3.769], [6.207, 6.396, 8.526], [3.184, 7.626, 8.687], [4.058, 9.56, 0.723], [9.052, 2.033, 1.889], [3.126, 5.721, 0.755], [0.666, 3.368, 4.3]], "O": [[4.599, 6.725, 7.617], [9.238, 7.671, 4.587], [7.125, 6.383, 1.439], [6.331, 4.27, 2.853], [4.539, 0.829, 6.514], [4.172, 5.613, 5.348], [5.41, 0.405, 3.919], [1.789, 1.048, 1.383], [2.728, 9.12, 7.363], [5.314, 0.826, 8.968], [2.591, 10.224, 4.44], [9.32, 3.04, 8.051], [0.148, 8.204, 7.051], [1.372, 3.857, 7.977], [9.718, 0.532, 2.754], [1.591, 6.551, 1.465], [4.473, 8.392, 4.333], [0.511, 9.645, 10.587], [2.462, 1.438, 9.606], [5.128, 3.196, 0.076], [10.163, 3.311, 2.756], [2.749, 9.023, 1.85], [2.371, 3.653, 5.494], [5.546, 8.764, 1.518], [9.158, 7.991, 10.43], [0.03, 10.174, 4.938], [6.382, 7.985, 9.42], [7.352, 2.234, 9.749], [8.382, 3.744, 0.957], [4.069, 3.447, 8.119], [8.037, 8.67, 2.42], [4.039, 2.869, 2.489], [4.643, 0.677, 0.93], [3.907, 6.566, 10.076], [2.028, 1.116, 6.84], [9.807, 6.265, 2.097], [7.617, 9.852, 4.65], [3.905, 5.961, 2.494], [2.143, 6.289, 7.708], [1.703, 1.891, 3.9], [1.837, 7.383, 4.779], [9.549, 5.678, 7.459], [7.054, 6.64, 6.847], [6.626, 4.935, 9.502], [4.665, 2.88, 4.832], [0.078, 0.457, 8.562], [6.572, 7.166, 4.14], [6.657, 3.812, 7.016], [8.667, 5.066, 4.839], [10.359, 4.677, 10.27], [7.32, 10.166, 10.368], [8.535, 8.809, 7.876], [2.263, 4.064, 0.66], [5.868, 9.186, 6.694], [0.285, 8.888, 2.714], [7.39, 2.148, 4.864], [3.668, 9.298, 9.586], [7.179, 1.513, 1.912], [7.48, 0.76, 7.385], [10.217, 2.782, 5.685], [9.992, 1.892, 0.22], [1.577, 4.693, 3.346], [0.828, 7.366, 9.593]], "Sn": [[5.896, 2.981, 8.629], [7.324, 8.241, 0.561], [2.926, 7.633, 3.206], [0.411, 2.153, 7.456], [8.952, 7.286, 6.491], [6.466, 0.475, 5.746], [5.387, 7.279, 5.808], [6.82, 9.804, 8.416], [8.354, 3.56, 6.112], [6.572, 4.526, 0.873], [3.575, 4.374, 3.821], [6.198, 9.108, 3.394], [8.202, 6.316, 3.333], [3.203, 1.469, 5.173], [5.983, 2.348, 3.339], [0.411, 4.708, 1.596], [3.463, 0.258, 8.218], [1.076, 0.147, 3.075], [10.286, 9.041, 8.855], [0.152, 7.889, 1.0], [1.471, 9.058, 5.775], [3.34, 2.275, 0.7], [3.176, 4.745, 6.994], [0.48, 5.568, 8.638]]}}, "structure_relaxed_by_dft": {"cubic_cell_side_angstrom": 10.616, "positions_angstrom": {"Ga": [[9.005, 3.193, 9.887], [0.785, 0.823, 10.388], [6.376, 1.05, 0.244], [9.266, 9.479, 3.768], [6.178, 6.38, 8.514], [3.139, 7.612, 8.669], [4.043, 9.548, 0.725], [9.033, 2.041, 1.899], [3.141, 5.693, 0.743], [0.673, 3.38, 4.304]], "O": [[4.574, 6.712, 7.593], [9.231, 7.647, 4.574], [7.12, 6.374, 1.439], [6.297, 4.266, 2.861], [4.531, 0.824, 6.508], [4.178, 5.599, 5.33], [5.397, 0.397, 3.905], [1.79, 1.053, 1.385], [2.71, 9.1, 7.354], [5.308, 0.819, 8.96], [2.595, 10.205, 4.435], [9.293, 3.042, 8.038], [0.146, 8.183, 7.039], [1.366, 3.836, 7.977], [9.705, 0.539, 2.759], [1.615, 6.555, 1.463], [4.456, 8.372, 4.322], [0.538, 9.622, 10.567], [2.463, 1.434, 9.585], [5.079, 3.241, 0.068], [10.152, 3.317, 2.761], [2.735, 9.021, 1.863], [2.368, 3.643, 5.486], [5.537, 8.744, 1.508], [9.157, 7.966, 10.406], [0.025, 10.165, 4.949], [6.362, 7.973, 9.407], [7.333, 2.236, 9.744], [8.348, 3.749, 0.977], [4.06, 3.431, 8.087], [8.023, 8.678, 2.409], [4.029, 2.85, 2.489], [4.639, 0.683, 0.939], [3.91, 6.541, 10.033], [2.019, 1.107, 6.828], [9.802, 6.264, 2.085], [7.599, 9.814, 4.66], [3.932, 5.945, 2.476], [2.12, 6.274, 7.66], [1.697, 1.888, 3.894], [1.835, 7.358, 4.781], [9.522, 5.671, 7.44], [7.037, 6.63, 6.832], [6.637, 4.923, 9.485], [4.664, 2.871, 4.833], [0.061, 0.448, 8.545], [6.559, 7.144, 4.122], [6.632, 3.815, 6.997], [8.653, 5.037, 4.817], [10.337, 4.683, 10.257], [7.342, 10.144, 10.35], [8.517, 8.797, 7.867], [2.243, 4.05, 0.656], [5.847, 9.168, 6.679], [0.285, 8.873, 2.715], [7.38, 2.14, 4.858], [3.654, 9.279, 9.57], [7.167, 1.5, 1.919], [7.476, 0.76, 7.371], [10.198, 2.77, 5.678], [9.976, 1.902, 0.225], [1.597, 4.708, 3.339], [0.863, 7.349, 9.566]], "Sn": [[5.886, 2.98, 8.615], [7.32, 8.224, 0.555], [2.909, 7.596, 3.191], [0.402, 2.144, 7.445], [8.928, 7.287, 6.479], [6.452, 0.468, 5.737], [5.377, 7.264, 5.792], [6.802, 9.786, 8.402], [8.336, 3.55, 6.105], [6.538, 4.53, 0.879], [3.594, 4.366, 3.804], [6.181, 9.085, 3.386], [8.196, 6.298, 3.325], [3.194, 1.466, 5.167], [5.972, 2.337, 3.337], [0.418, 4.707, 1.598], [3.459, 0.255, 8.201], [1.082, 0.146, 3.069], [10.275, 9.021, 8.839], [0.169, 7.881, 0.998], [1.467, 9.042, 5.762], [3.329, 2.273, 0.697], [3.174, 4.74, 6.974], [0.474, 5.552, 8.613]]}}, "run_times": ["r²SCAN response to a field in our DFT code, 4 runs (97 to 102 atoms): 27 to 29 s each on one H100."]}